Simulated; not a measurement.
{"formula": "Na2Ti3O7", "space_group": "P2_1/m", "property": "the gap in a hybrid that is tuned to an exact condition in this crystal", "method": {"name": "an optimally tuned hybrid, starting from the crystal as relaxed in r²SCAN", "program": "Our DFT code; Quantum ESPRESSO 7.5 and the patched development version 8.0dev_s227 for the tuning; Wannier90 4.0.3", "run_in": "an optimally tuned hybrid", "in_general": "It is a PBE-based variant of Wing et al.'s hybrid (arXiv:2012.03278). Exact exchange has a share 1/ε∞ at long range. At short range it is tuned until removing an electron from a valence Wannier function costs its level's depth. Elements beyond Ni bring spin–orbit coupling. On 16 simple solids' measured cells, ours missed measured gaps by 0.13 eV on average, 0.4 at worst, allowing for omitted zero-point motion. Quantum ESPRESSO gives the energies, Wannier90 the function, pydefect the images' term and our DFT code the bands. Our own scripts find the share and the function's level and spread, and take spin–orbit coupling and off-mesh edges from a simpler hybrid.", "caveats": ["With r²SCAN's permittivity in place of a hybrid's, this version's gaps lay 0.1 eV under the published method's on average in 16 solids, and 0.3 eV under at most."]}, "notes": ["The crystal as relaxed in r²SCAN was calculated, with no atom moved, in a hybrid based on PBE whose share of exact exchange changes smoothly with the distance between electrons, from one value to another, and is half-way at 1.3 Å. That distance, set by a range parameter of 0.2 per bohr, is held fixed. Quantum ESPRESSO and Wannier90 tuned the share, and our DFT code gave the bands.", "The share at short range was tuned on a Wannier function of the topmost isolated valence bands (21 per formula unit), the one whose mean level was highest in a first trial. Its centre is at O, and its spread is 1.08 Å²."], "values": {"band_gap_by_the_optimally_tuned_hybrid_in_eV": 5.59, "excess_of_the_least_direct_gap_over_the_band_gap_by_the_optimally_tuned_hybrid_in_eV": 0.03, "tuned_share_of_exact_exchange_at_short_range_in_%": 26.1, "spread_of_the_Wannier_function_that_it's_tuned_on_in_Å²": 1.08}, "structure": {"cell": {"a": 8.551, "b": 3.784, "c": 9.137, "beta": 101.72}, "sites": [["Na", "2e", -0.0015, 0.25, 0.1585], ["Na", "2e", 0.1811, 0.25, 0.5854], ["Ti", "2e", 0.5313, 0.25, 0.2802], ["Ti", "2e", 0.6473, 0.25, 0.985], ["Ti", "2e", 0.7496, 0.25, 0.6763], ["O", "2e", 0.3034, 0.25, 0.3171], ["O", "2e", 0.415, 0.25, 0.0436], ["O", "2e", 0.5153, 0.25, 0.7535], ["O", "2e", 0.6497, 0.25, 0.4626], ["O", "2e", 0.7189, 0.25, 0.1876], ["O", "2e", 0.8255, 0.25, 0.9087], ["O", "2e", 0.9445, 0.25, 0.6532]], "relaxed_in": "r²SCAN", "starting_structure": "a measured one from the Crystallography Open Database"}, "notes_on_the_results": {"notes": ["At long range the share is 23.9%, the inverse of the electronic permittivity, which by perturbation theory in r²SCAN is 4.18, the mean of the principal values 3.52, 4.42 and 4.60.", "In exact theory, taking an electron out of the highest filled level costs just that level's depth. A solid's bands are too spread out to show whether a hybrid obeys this, so it is asked of the function. In a cell of 72 atoms, with 0.52 eV added for the hole's periodic images, taking the electron out cost within 0.01 eV of the depth at a share of 26%, and 0.15 eV less than the depth at a share of 30%. A straight line through those gives the tuned share, 26.1%. An error of a tenth in the images' term would move that by 1.3 points.", "Band gap in the tuned hybrid, without spin–orbit coupling: 5.59 eV, indirect, from Γ to the zone-boundary point k = (0, 0, 0.5). The least direct gap is 5.61 eV, at Γ. Here k is in the reciprocal axes of the conventional cell."]}, "run_times": {"this_calculation": ["Our DFT code, r²SCAN DFPT permittivity and Born charges with their ground state (24 atoms, 36 k-points, 96-point k-mesh for the field's response in a reduced basis): 1.9 min on 16 vCPUs (AMD EPYC).", "pydefect, image-charge correction: 2 s on 4 vCPUs (AMD EPYC).", "Our DFT code, PBE0 single point with band energies (24 atoms, 30 k-points, bands at 7 k-points): 1.7 min on 16 vCPUs (AMD EPYC).", "Our DFT code, range-separated hybrid single point (24 atoms, 30 k-points): 44 s on 16 vCPUs (AMD EPYC)."]}}